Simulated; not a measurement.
{"formula": "TiO2", "space_group": "I4_1/amd", "property": "relaxed structure and ground state", "method": {"name": "B3LYP", "program": "dft", "in_general": "The crystal is relaxed with density functional theory in a plane-wave PAW code, using B3LYP, a hybrid functional that was fitted to molecules, with a fifth of exact exchange, with spin. DFT starts from a learned potential's guess (PET-MAD or PET-OMat) where that lies near the starting structure, and from the starting structure too where the guess goes far. A few collinear magnetic orders are tried wherever a moment survives, and the relaxation keeps the starting symmetry unless such an order lowers it. All this is at 0 K, for perfectly ordered crystals, without zero-point energy, spin–orbit coupling, a Hubbard U or long-range dispersion forces. Here r²SCAN relaxes each crystal first and searches its magnetic orders. B3LYP then relaxes it again on a coarser k-mesh, and its energy is corrected to the usual mesh by the change that r²SCAN shows between the two. In HSE06, where we tested it, that leaves an error of about 2 meV per atom in an insulator, and up to 20 in a metal. Where both functionals give a crystal no moments and a gap of over 0.15 eV, and r²SCAN shows that the coarser mesh displaces its structure, that is corrected in the same way."}, "values": {"volume_Å3_per_atom": 11.56, "density_g_per_cm3": 3.82, "band_gap_eV": 3.93, "least_direct_gap_eV": 4.23, "magnetic_order": "none"}, "structure": {"origin_choice": 2, "cell": {"a": 3.781, "c": 9.708}, "sites": [["Ti", "4a", 0, 0.75, 0.125], ["O", "8e", 0, 0.25, 0.0805]], "relaxed_in": "B3LYP", "starting_structure": "a measured one from the Crystallography Open Database", "before_relaxation": {"space_group": "I4_1/amd", "origin_choice": 2, "cell": {"a": 3.785, "c": 9.52}, "sites": [["Ti", "4a", 0, 0.75, 0.125], ["O", "8e", 0, 0.25, 0.0852]]}}, "measured": ["Measured at 298 K: a = 3.785 Å and c = 9.520 Å (Rezaee et al., CrystEngComm, 2011; COD 7206075). The relaxed volume is 1.8% larger. In the measured cell, the relaxed fractional coordinates put every atom within 0.05 Å of its measured place."], "notes_on_the_results": {"notes": ["Relaxed TiO₂: space group I4_1/amd, 6 atoms in the primitive cell, 11.56 Å³ per atom, 3.82 g/cm³", "Neighbours: Ti has 6 O (4 at 1.94 and 2 at 1.99 Å). O has 3 Ti (2 at 1.94 and 1 at 1.99 Å). The shortest Ti–Ti distance is 3.08 Å.", "Formation energy: −3.376 eV per atom, from hcp Ti (space group P6_3/mmc) and O₂ molecules.", "Magnetism: no moments.", "r²SCAN had relaxed the crystal to 11.40 Å³ per atom.", "Band gap (B3LYP): 3.93 eV, indirect, from a point near k = (0.43, 0.43, 0) to Γ. The least direct gap is 4.23 eV, at a point near k = (0, 0, 0.56). On this structure r²SCAN's gap is 2.57 eV, and its least direct gap is 2.86 eV. Here k is in the reciprocal axes of the conventional cell."]}, "run_times": {"this_calculation": ["r²SCAN single point, 4 runs (6 atoms): from 3 s (75 k-points) to 6 s (576 k-points) on 4 vCPUs, summing to 17 s.", "r²SCAN relaxation (6 atoms, 147 k-points, 7 steps): 5 s on 4 vCPUs (Intel Xeon).", "B3LYP relaxation (6 atoms, 75 k-points, 6 steps): 38 s on 16 vCPUs (Intel Xeon).", "r²SCAN single point with band energies, 2 runs (6 atoms, 147 k-points): 3 s (bands at 16 k-points) and 4 s (bands at 100 k-points) on 4 vCPUs (AMD EPYC).", "B3LYP single point with band energies (6 atoms, 147 k-points, bands at 2 k-points): 18 s on 16 vCPUs (AMD EPYC).", "Together these used 17 vCPU-minutes."]}}